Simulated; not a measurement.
{"formula": "Mg4Rh2Cu", "space_group": "R-3m", "property": "orbital make-up of the electronic states", "method": {"name": "r²SCAN, with Löwdin's projections of the states", "program": "our DFT code", "known_error": "In our tests on 61 crystals, our DFT code and VASP agreed within 0.05 eV on a centre and 1 point on a share nine times in ten, but another choice of orbitals often changes a share by 10 to 60% of itself, and typically moves a centre by 0.1 eV, or by 0.3 for an early metal's d and 0.7 for a metal's p."}, "notes": ["Our DFT code projects the states on free atoms' orbitals, made orthogonal by Löwdin's method, and our own script averages over energy, so counts and shares are approximate.", "A shell's centre is the mean energy of the middle 80% of its filled states, over all its element's atoms, and its marks are the means around their 10% and 90% points. Its count includes its share of the bonds, so a formally empty shell has one too.", "Energies are from the Fermi level, and states are counted down to −12 eV. A shell may have gaps between its marks, so its centre is a mean and needn't be a level. Weight in a distant band can pull a mark far out, and the centre too.", "Densities of states are of both spins, and are converged to about 5%, except beside narrow peaks and in dips. Those at the Fermi level are averaged over about 0.1 eV, so beside a steep edge they take in its tail."], "caution": "Some of these results are doubtful; see the notes after them.", "values": {"filled_shells": {"Rh 4d": {"electrons_per_atom": 9.1, "centre_eV": -1.94, "lower_mark_eV": -3.4, "upper_mark_eV": -1.1}, "Cu 3d": {"electrons_per_atom": 9.8, "centre_eV": -2.81, "lower_mark_eV": -3.6, "upper_mark_eV": -1.7}}, "states_at_the_fermi_level_per_eV_per_atom": 0.33, "mean_states_per_eV_per_atom_in_ranges_from_the_fermi_level": {"−1.5 to 0 eV": 0.76, "−0.3 to 0 eV": 0.3, "0 to 0.3 eV": 0.32, "0 to 1.5 eV": 0.34}, "shares_at_the_fermi_level_percent": {"Rh 4d": 28, "Cu 3d": 4, "the rest": 68}, "states_at_the_fermi_level_per_eV_per_atom_of_its_element": {"Rh 4d": 0.32, "Cu 3d": 0.08}}, "structure": {"cell": {"a": 4.417, "c": 20.676}, "sites": [["Mg", "6c", 0, 0, 0.1308], ["Mg", "6c", 0, 0, 0.3874], ["Rh", "6c", 0, 0, 0.2614], ["Cu", "3a", 0, 0, 0]], "relaxed_in": "r²SCAN", "starting_structure": "a calculated one from the Alexandria database"}, "ground_state": {"method": "r²SCAN", "program": "our DFT code", "energy_above_hull_meV_per_atom": 93, "magnetic_order": "none"}, "notes_on_the_results": {"notes": ["Within 1.5 eV of the Fermi level the density of states, per eV and atom and averaged over about 0.1 eV, is highest (2.05) at the lower end of that range. Within 1.5 eV of the Fermi level it is lowest (0.25) at the upper end of that range.", "The rest of the states lies in shells that aren't named, such as most elements' outer s, or in no orbital, as between the atoms. At the Fermi level it is so large that the named shells are a poor description. Most metals' empty p shells aren't projected on, so their neighbours' counts and shares take in part of that weight."]}, "run_times": {"this_property": ["Our DFT code, r²SCAN single point with density of states (7 atoms, 10×10×10 k-mesh, 18×18×18 k-mesh for the density of states): 17 s on 16 vCPUs (AMD EPYC)."]}}